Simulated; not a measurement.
{"formula": "TbMnO3", "space_group": "Pnma", "property": "the optical frequencies, with the atoms that move in each", "method": {"name": "lattice dynamics at Γ, starting from the crystal as relaxed in BLYP", "program": "our DFT code", "run_in": "BLYP", "as_run": ["Our DFT code calculated the vibrations at Γ by perturbation theory in BLYP, for the relaxed crystal, in its magnetic order and averaged over that order's domains."], "in_general": "The harmonic frequencies at the zone centre of the primitive cell are calculated in the ground state's own method and magnetic order, for a metal or an insulator. They leave out the longitudinal shift, anharmonicity and the rest of the zone, so they can't show that a crystal is stable. Against 15 or more crystals' measurements, r²SCAN's and HSE06's highest frequency was typically 2 or 3% off, more if soft. Our DFT code gives the force constants, or VASP the forces on displaced atoms, from which our own scripts take them. The scripts impose the crystal's symmetry and the acoustic sum rule, and find the modes.", "caveats": ["Our PAW files hold the 4f electrons of Tb in the core, as those of a trivalent ion, so its 4f moments and levels are left out unless a method treats that shell by name."]}, "notes": ["Our DFT code calculated the vibrations at Γ by perturbation theory in BLYP, for the relaxed crystal, in its magnetic order and averaged over that order's domains."], "structure": {"cell": {"a": 6.05, "b": 7.42, "c": 5.373}, "sites": [["Tb", "4c", 0.0887, 0.25, 0.484], ["Mn", "4a", 0, 0, 0], ["O", "4c", 0.4627, 0.25, 0.6123], ["O", "8d", 0.1645, 0.5529, 0.7036]], "relaxed_in": "BLYP", "starting_structure": "a measured one from the Crystallography Open Database"}, "values": {"lowest_optical_vibration_at_Γ_in_cm⁻¹": 54, "highest_vibration_at_Γ_without_the_longitudinal_shift_in_cm⁻¹": 602}, "notes_on_the_results": {"notes": ["Optical vibrations at Γ in cm⁻¹, each with the element that has the largest share of its kinetic energy: 54 (68% Tb), 72 (70% Tb), 93 (57% Tb), 103 (97% Tb), 105 (98% Tb), 126 (97% Tb), 129 (96% Tb), 141 (42% Mn), 148 (56% Mn), 152 (95% Tb), 156 (49% Mn), 156 (99% Tb), 163 (76% Mn), 164 (61% Mn), 178 (35% O), 183 (62% Mn), 213 (53% O), 225 (51% O), 225 (60% Mn), 258 (99% O), 265 (47% Mn), 268 (96% O), 284 (53% O), 296 (94% O), 297 (61% O), 298 (99% O), 299 (99% O), 301 (91% O), 303 (49% O), 306 (98% O), 310 (99% O), 323 (52% Mn), 325 (97% O), 344 (67% O), 344 (98% O), 359 (100% O), 361 (76% Mn), 367 (88% O), 425 (100% O), 430 (100% O), 437 (100% O), 446 (87% O), 464 (100% O), 466 (75% O), 477 (85% O), 480 (67% O), 482 (75% O), 485 (100% O), 499 (98% O), 501 (100% O), 518 (88% O), 520 (73% O), 525 (91% O), 532 (80% O), 553 (100% O), 586 (100% O), 602 (99% O). In a polar crystal these are the transverse frequencies.", "Each element's frequency in cm⁻¹, if one of its atoms moved in every primitive cell, all in step, with the other atoms held, as a root mean square over sites and directions: Tb 136, Mn 283 and O 403. The root mean square of all the frequencies at Γ, with the three acoustic ones as zero, is 342 cm⁻¹."]}, "run_times": {"this_calculation": ["Our DFT code, BLYP DFPT Γ-point phonons with their ground state (40 atoms, 48 k-points, spin-polarised): 3.3 h on 16 vCPUs (Intel Xeon).", "Our DFT code, BLYP DFPT Γ-point phonons with their ground state (40 atoms, 180 k-points, spin-polarised): 4.9 h on 32 vCPUs (AMD EPYC).", "Together these used 210 vCPU-hours."]}}